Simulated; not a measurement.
{"step": "H2* → 2 H*", "covered_by": "N(CH3)2*, 4 in the cell, or 4.3 a nm²", "face": "NiAl(110)", "about": "Part of a network of reactions for the thermal atomic layer deposition of NiAl on itself. The slab was cut from the crystal at rev-vdW-DF2's lattice (a = 2.881 Å), and is 6.2 Å thick, with its lowest 50% of atoms held and Al and Ni outermost. In rev-vdW-DF2 it had the lowest surface energy of 8 endings of 5 low-index faces that aren't polar, each in its smallest cell, at chemical potentials midway between those of the film's equilibria with its two neighbouring solids. In rev-vdW-DF2's tests of this slab with Cl, CO and an adatom, a finer k-mesh than the energies' moved an energy of adsorption by up to 0.02 eV (1.2%), a wider cell (where the site was the same) by 0.01 eV (1.1%), and more held layers by 0.04 eV (2.9%), where the percentages are of those energies' mean size.", "method": "Plane-wave PAW DFT in our DFT code. rev-vdW-DF2 made the structures and vibrations, from starts that learned potentials proposed, and r²SCAN+rVV10, optB88-vdW and RPBE are single points on those structures. optB88-vdW is close kin to rev-vdW-DF2, so their agreement shows little. RPBE has no dispersion, so it binds large fragments too weakly, to the slab and to each other. A star marks what is adsorbed. Energies are electronic, with no zero-point energy unless they say so. PET-MAD ran with D3 dispersion. The slab is Al32Ni32, with its lowest 32 atoms held, in a cell of 0.94 nm² by 22.5 Å, with a dipole correction. Its k-mesh is 2×2 shifted for structures and 3×3 for energies, which are extrapolated from a Gaussian smearing of 0.2 eV. Each energy had a search for lower electronic states. rev-vdW-DF2's also tested for a magnet, and the other methods have spin only where it found one. In a bond or a structure the slab's atoms are marked (s) and the layer's (l), and z is from the slab's highest atom under the layer alone. Atoms count as bonded within 1.22 times the sum of their covalent radii plus 0.1 Å, and hollows of different stacking aren't told apart. Wavenumbers are with the slab held still, so by the reduced mass the stretch of a bond to one of its atoms is too low, by up to about half where that atom is much the lighter. The layer is held still too, so the stretch of a heavy atom's bond to one of its light atoms can be several times too low. The layer's copies are spectators, and whatever the equation names is added to them. Every structure has that same count, which stay whole on the slab but are arranged anew, and its energy is taken against the layer alone, as its own search arranged it, which needn't be the lowest way. What is added can squeeze the spectators into the rest of a small cell, which can cost more than on a wide face at this coverage. Only a metal atom that is added, bare or in a complex, may bond to spectators, and not if one of its ligands is their like. Any other bond to one counts as another species, and so as another step. Whether such a layer would form, or last at a process's temperature, isn't tested here. Each reactant and product is at its lowest found, in a cell of its own with the whole layer. But H2* was sought by landing the free molecule, so a lower form may lie behind a barrier. A path may pass through such a form, and the values still count from the given one.", "the_layer_alone_in_rev-vdW-DF2": {"copies_by_their_bonds": {"N to 1 Al and 1 Ni": 2, "N to 1 Al": 2}}, "search": "The learned potential PET-MAD began 18 scans and 40 guesses with the bonds half made, tried tops in 160 further arrangements of the spectators, and refined the lowest. Another search began from a low pose of H2* that DFT had relaxed. DFT tried only the lowest few paths, and a lower one may exist. Moves between sites, of the spectators too, are taken to be faster than the step.", "known_errors": ["Against 15 barriers of small molecules on Ru, Rh, Ir and NiAl, derived from measurements (three are those of functionals that match molecular beams, one of them RPBE), the mean absolute error was 0.41 eV (46% of the mean size) in rev-vdW-DF2, 0.50 (55%) in r²SCAN+rVV10, 0.35 (39%) in optB88-vdW and 0.16 (18%) in RPBE. On average rev-vdW-DF2 put the 7 from the gas 0.56 eV (77%) too low, the 5 splittings on the surface 0.29 eV (31%) too low and the 3 recombinations 0.28 eV (22%) too high. In rev-vdW-DF2, 29 differences between them of over 0.2 eV (0.87 on average) were 58% off, and 86% had the right sign. So rev-vdW-DF2 missed our pass mark (0.2 eV and 25%, with differences under 50% off and 85% right in sign). RPBE met it. Trends between faces are barely tested. No measured case had a halogen, a precursor or a large ligand, or was on Mo or a silicide.", "That check is of clean faces. Among spectators only two values were checked, water's binding among O on Ru and CO's barrier to burning among O on Rh (with 0.44 of a layer, against the measured 0.5), and the mean absolute error was 0.18 eV (20% of the mean size) in rev-vdW-DF2, 0.33 (37%) in r²SCAN+rVV10, 0.18 (21%) in optB88-vdW and 0.27 (30%) in RPBE. These are too few for a pass.", "A lower arrangement may exist. A fragment that is no step's reactant has seldom had such a start.", "Of 161 random states and tops on covered faces, a search twice as long from another seed found one lower by over 0.1 eV for 29 (18%), by 1.12 eV at most, and only a higher one for 25. It found one for 1 of the 2 that had none.", "In 14 random cases with no spin in the narrower cells, VASP's r²SCAN+rVV10 gave the saddles' heights over their two ends within 0.008 eV of this program's on average (1.0% of their mean size), and 0.04 eV at worst."], "outcome": "The top is a saddle that was converged on DFT's forces, with a negative curvature along its mode. DFT relaxations from its two sides gave the structures before and after it. Those could stop at 0.05 eV/Å, so either may be a shelf and no true minimum.", "top_above_the_reactants_eV": {"covered": {"rev-vdW-DF2": 0.3, "r²SCAN+rVV10": 0.04, "optB88-vdW": 0.43, "RPBE": 0.59, "range": "0.55 eV, 162% of their mean size (0.39 eV without RPBE)"}, "clean": {"rev-vdW-DF2": 0.21, "r²SCAN+rVV10": 0.01, "optB88-vdW": 0.33, "RPBE": 0.38}}, "top_above_the_free_molecule_eV": {"covered": {"rev-vdW-DF2": 0.23, "r²SCAN+rVV10": -0.01, "optB88-vdW": 0.35, "RPBE": 0.61, "range": "0.62 eV, 207% of their mean size (0.36 eV without RPBE)", "signs": "too near zero to tell"}, "clean": {"rev-vdW-DF2": 0.17, "r²SCAN+rVV10": -0.03, "optB88-vdW": 0.28, "RPBE": 0.39}}, "top_above_the_products_eV": {"covered": {"rev-vdW-DF2": 1.05, "r²SCAN+rVV10": 1.1, "optB88-vdW": 1.07, "RPBE": 1.14, "range": "0.09 eV, 8% of their mean size (0.05 eV without RPBE)"}, "clean": {"rev-vdW-DF2": 0.78, "r²SCAN+rVV10": 0.87, "optB88-vdW": 0.78, "RPBE": 0.74}}, "reaction_energy_eV": {"covered": {"rev-vdW-DF2": -0.76, "r²SCAN+rVV10": -1.06, "optB88-vdW": -0.64, "RPBE": -0.56, "range": "0.50 eV, 66% of their mean size (0.42 eV without RPBE)", "signs": "agree"}, "clean": {"rev-vdW-DF2": -0.57, "r²SCAN+rVV10": -0.86, "optB88-vdW": -0.44, "RPBE": -0.36}}, "rise_of_the_top_from_the_clean_face_eV": {"rev-vdW-DF2": 0.06, "r²SCAN+rVV10": 0.02, "optB88-vdW": 0.07, "RPBE": 0.22, "range": "0.20 eV, of values near zero (0.05 eV without RPBE)", "signs": "too near zero to tell"}, "rates": {"about": "By transition-state theory, at kT/h over the highest in free energy of the top and the two sides, with no tunnelling, diffusion or count of equivalent paths. Where two fragments meet, a constant is per site, and is to be multiplied by both coverages. The adsorbate's atoms vibrate harmonically on a rigid slab, with imaginary modes and those under 50 cm⁻¹ raised to that, which understates the entropy of what is loosely bound. They leave out the layer's own vibrations and the entropy of its arrangements.", "°C": [200, 300, 400], "forward": {"rev-vdW-DF2_zero_point_change_to_the_top_eV": 0.01, "rev-vdW-DF2_prefactor_over_the_top_at_300_°C_per_s": "2.7e+10", "log10_rate_constant_per_s": {"rev-vdW-DF2": [7.3, 7.8, 8.1], "r²SCAN+rVV10": [10.0, 10.0, 10.0], "optB88-vdW": [5.9, 6.5, 7.0], "RPBE": [4.2, 5.2, 5.9], "range": [5.8, 4.8, 4.1], "range_without_RPBE": [4.1, 3.5, 3.0]}}, "backward": {"rev-vdW-DF2_zero_point_change_to_the_top_eV": -0.03, "rev-vdW-DF2_prefactor_over_the_top_at_300_°C_per_s": "1.9e+13", "log10_rate_constant_per_s": {"rev-vdW-DF2": [2.4, 4.3, 5.7], "r²SCAN+rVV10": [1.8, 3.9, 5.4], "optB88-vdW": [2.1, 4.2, 5.6], "RPBE": [1.4, 3.5, 5.0], "range": [1.0, 0.8, 0.7], "range_without_RPBE": [0.6, 0.4, 0.3]}}, "from_the_gas": {"about": "Of an ideal gas that is trapped at every collision, and then either leaves or takes this step, on 15 sites a nm². It assumes a free way to where the path begins, which may be a ready hole in the layer, so the real chance may be orders of magnitude lower.", "collisions_per_site_and_s_at_10_Pa": [57000.0, 52000.0, 48000.0], "log10_chance_per_collision_if_the_way_in_is_free": {"rev-vdW-DF2": [-4.2, -3.7, -3.4], "r²SCAN+rVV10": [-1.6, -1.6, -1.5], "optB88-vdW": [-5.4, -4.7, -4.2], "RPBE": [-8.2, -7.0, -6.2], "range": [6.6, 5.4, 4.7], "range_without_RPBE": [3.8, 3.1, 2.7]}}}, "in_rev-vdW-DF2": {"apart": {"H2*": "it lies clear of the slab", "H*": "H to 1 Al and 2 Ni"}, "along_the_path": {"before": {"eV_against_the_top_on_the_structures_mesh": -0.01, "parting_H1–H2_Å": 0.94, "bonded": "H to 1 Ni (×2)"}, "top": {"eV_against_the_top_on_the_structures_mesh": 0.0, "parting_H1–H2_Å": 1.12, "bonded": "H to 1 Ni (×2)"}, "after": {"eV_against_the_top_on_the_structures_mesh": -0.98, "parting_H1–H2_Å": 2.81, "bonded": "H to 2 Ni; H to 1 Al and 2 Ni"}}, "at_the_top": {"bonds_to_the_slab_Å": {"H1–Ni(s)": [1.52], "H2–Ni(s)": [1.51]}, "bader_charge_e": -0.22, "bader_charges_e": {"H1": -0.13, "H2": -0.09}, "work_function_eV": {"the_layer_alone": 3.81, "with_it": 3.75}, "wavenumbers_cm-1": "738i 331 399 492 1824 1900", "to_the_nearest_spectators_Å": ["H2–H(l) 1.94", "H2–N(l) 2.47", "H2–H(l) 2.99"], "structure_Å": "H1 0.00 0.00 0.85; H2 -0.39 1.05 0.86; Ni(s) -0.03 0.62 -0.54; H(l) 0.65 1.38 2.46; N(l) -2.66 0.65 1.73; H(l) 1.63 3.19 1.36"}}, "doubts": ["The barrier to getting through the layer from the gas has no estimate here, and may be what limits this step."], "run_times": ["a search for a fragment's layers with the learned potential PET-MAD (136 atoms): 2,649 s on 16 vCPUs (AMD EPYC).", "anneals by molecular dynamics, and relaxations with a learned potential, and not DFT (100 atoms): 107 s on one shared H100.", "relaxations with a learned potential, and not DFT (100 atoms): 1 s on one shared H100.", "rev-vdW-DF2 relaxation of a slab in our DFT code, 5 runs (100 atoms): 56 to 80 s each on 16 vCPUs (AMD EPYC, Intel Xeon).", "rev-vdW-DF2 single point on a slab in our DFT code, with a search for lower electronic states, 4 runs (100 to 102 atoms): 45 to 304 s each on 16 vCPUs (AMD EPYC, Intel Xeon).", "a search for a fragment's poses with the learned potential PET-MAD (66 atoms): 73 s on 16 vCPUs (AMD EPYC).", "a search for a step's saddles with the learned potential PET-MAD, 3 runs (66 to 102 atoms): 1,000 to 2,588 s each on 16 vCPUs (AMD EPYC, Intel Xeon).", "a search for a fragment's poses among spectators with the learned potential PET-MAD (102 atoms): 779 s on 16 vCPUs (AMD EPYC).", "rev-vdW-DF2 search for a saddle and its ends in our DFT code, with the learned potential PET-MAD choosing the steps, 2 runs (102 atoms): 427 to 498 s each on 16 vCPUs (AMD EPYC, Intel Xeon).", "r²SCAN+rVV10 single point on a slab in our DFT code, with a search for lower electronic states, 2 runs (100 to 102 atoms): 101 to 346 s each on 16 vCPUs (AMD EPYC, Intel Xeon).", "optB88-vdW single point on a slab in our DFT code, with a search for lower electronic states, 2 runs (100 to 102 atoms): 29 to 38 s each on 16 vCPUs (AMD EPYC).", "RPBE single point on a slab in our DFT code, with a search for lower electronic states, 2 runs (100 to 102 atoms): 24 to 27 s each on 16 vCPUs (AMD EPYC).", "rev-vdW-DF2 force constants of an adsorbate by finite differences in our DFT code (102 atoms): 97 s on 16 vCPUs (AMD EPYC)."]}